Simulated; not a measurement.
{"formula": "Ti2Cr3Co", "space_group": "R-3m", "property": "plasma frequency and Fermi velocity", "method": {"name": "r²SCAN", "program": "The DFT code and BoltzTraP2 26.3.1", "known_error": "In our tests on 28 metals, its plasma frequencies missed the measured ones by 13% in the median and were mostly too high, most of all in the magnets Fe and FeSn, at 1.7 and 2.6 times the measured."}, "notes": ["BoltzTraP2 interpolated the bands from 687 irreducible k-points. The sums over the Fermi surface are at 300 K, without spin–orbit coupling, averaged over magnetic domains. The plasma frequency is Drude's, unscreened. All electrons are taken to have one mean free path λ, which isn't calculated. Correlations that make electrons heavier are left out.", "These are the figures of the magnetic order that is given, and can change much with that order.", "The remaining notes are on the crystal's structure and ground state.", "r²SCAN puts the magnetic metals Cr, Fe and Co too low in energy beside many of their compounds, so one that has been made can seem unstable, most of all where that element is among its competing phases.", "r²SCAN can give a metal moments that are too large, or that the real one lacks, and can choose the wrong order."], "caution": "The crystal's structure or ground state is in some doubt; see the notes after the results.", "values": {"plasma_frequency_eV": 3.59, "rms_fermi_velocity_1e5_m_per_s": 2.88, "resistivity_times_mean_free_path_1e-16_ohm_m2": 11.7, "lowest_plasma_frequency_eV": 3.3, "highest_plasma_frequency_eV": 3.73, "resistivity_times_mean_free_path_along_best_axis_1e-16_ohm_m2": 10.9, "resistivity_times_mean_free_path_along_worst_axis_1e-16_ohm_m2": 13.6, "spin_polarisation_of_current_percent": 23}, "structure": {"cell": {"a": 4.787, "c": 12.087}, "sites": [["Ti", "6c", 0, 0, 0.374], ["Cr", "9d", 0.5, 0, 0.5], ["Co", "3a", 0, 0, 0]], "relaxed_in": "r²SCAN", "starting_structure": "a calculated one from the Alexandria database"}, "ground_state": {"method": "r²SCAN", "program": "dft", "energy_above_hull_meV_per_atom": 163, "magnetic_order": "ferrimagnetic"}, "notes_on_the_results": {"notes": ["The plasma frequency is 3.73 eV in the ab plane and 3.30 along c, with a root mean square of 3.59.", "The resistivity times λ is 10.9 × 10⁻¹⁶ Ω m² in the ab plane and 13.6 along c, with a harmonic mean of 11.7.", "The mean plasma frequency is 2.81 eV for the majority spin and 2.23 eV for the minority spin, which add in squares. In these sums the two spins have 0.42 and 0.36 states per eV and atom, with root-mean-square velocities of 3.08 and 2.64 × 10⁵ m/s. With one relaxation time, the current's spin polarisation is 23%, in favour of the majority spin.", "The remaining notes are on the crystal's structure and ground state.", "In its magnetic order, a distortion strains the crystal by up to 2.6% and shifts atoms by up to 0.02 Å, which is averaged out in the structure that is given."]}, "run_times": {"this_property": ["r²SCAN single point with band energies, 3 runs (6 atoms, 1,100 k-points, spin-polarised): from 23 s (bands at 282 k-points) to 25 s (bands at 320 k-points) on 16 vCPUs (AMD EPYC), summing to 71 s.", "BoltzTraP2, band interpolation and Boltzmann transport, 2 runs (6 atoms, 12 bands): 8 s (282 irreducible k-points) and 10 s (687 irreducible k-points) on 4 vCPUs (AMD EPYC).", "Together these used 20 vCPU-minutes."]}}